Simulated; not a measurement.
{"formula": "Hf3Ti2Al", "space_group": "Cmmm", "property": "electric field gradients and quadrupole couplings", "method": {"name": "r²SCAN", "program": "dft", "known_error": "In our tests on 74 crystals, none a known magnet or with a U, 83 quadrupole couplings lay typically 10% from the measured ones, but small ones can be far off, and in four salts with nearly degenerate d orbitals Fe's Mössbauer splittings were mostly 1.6 to 3 times too large."}, "notes": ["The gradients are for atoms at rest. Vzz is the tensor's principal value of largest size. A coupling is the size of eQVzz/h, for the isotope's tabulated quadrupole moment Q (Stone, IAEA, INDC(NDS)-0833, 2021). A site's number counts its element's sites in the structure's order.", "Spin–orbit coupling is left out, which can move the gradients at and beside Hf. In our tests it moved some heavy elements' by next to nothing, and Bi's in Bi₂Se₃ by over half.", "The gradients are those of the magnetic state, whose order, uneven filling of the orbitals or slight distortion can give a site a gradient or an asymmetry that the structure's symmetry forbids. Where it makes a site's atoms differ, the largest is given. An NQR line leaves out the hyperfine field of that order, which would split it.", "The remaining notes are on the crystal's structure and ground state.", "r²SCAN can give a metal moments that are too large, or that the real one lacks, and can choose the wrong order."], "caution": "Some of these results are doubtful; see the notes after them.", "values": {"sites": {"Hf1": {"Vzz_1e21_V_per_m2": -11.0, "asymmetry": 0.08, "isotope": "177Hf", "quadrupole_coupling_size_MHz": 898, "highest_NQR_line_MHz": 192}, "Hf2": {"Vzz_1e21_V_per_m2": -1.04, "asymmetry": 0.57, "isotope": "177Hf", "quadrupole_coupling_size_MHz": 84.8, "highest_NQR_line_MHz": 17.6}, "Ti": {"Vzz_1e21_V_per_m2": -0.98, "asymmetry": 0.44, "isotope": "49Ti", "quadrupole_coupling_size_MHz": 5.84, "highest_NQR_line_MHz": 1.23}, "Al": {"Vzz_1e21_V_per_m2": -0.51, "asymmetry": 0.72, "Vzz_axis": "along c", "isotope": "27Al", "quadrupole_coupling_size_MHz": 1.79, "highest_NQR_line_MHz": 0.496}}}, "structure": {"cell": {"a": 4.451, "b": 13.711, "c": 3.863}, "sites": [["Hf", "2a", 0, 0, 0], ["Hf", "4i", 0, 0.3353, 0], ["Ti", "4j", 0, 0.171, 0.5], ["Al", "2c", 0.5, 0, 0.5]], "relaxed_in": "r²SCAN", "starting_structure": "a calculated one from the Alexandria database"}, "ground_state": {"method": "r²SCAN", "program": "dft", "energy_above_hull_meV_per_atom": 59, "magnetic_order": "antiferromagnetic"}, "notes_on_the_results": {"notes": ["By Löwdin's projections, Al's p orbital along the axis of Vzz holds 0.87 electrons, and the two across it 0.91 each on average. These counts move charge from anions to cations, so they compare only between sites with like neighbours, and to about 0.03 electron. In our tests an imbalance of under 0.2 electron followed the gradient poorly.", "At Hf1, Hf2 and Ti, a coarser mesh of k-points may change the gradient by up to a quarter, or by 0.04 × 10²¹ V/m² where it is small."]}, "run_times": {"this_property": ["r²SCAN single point with electric field gradients, 2 runs (12 atoms, spin-polarised): 32 s (432 k-points) and 37 s (784 k-points) on 16 vCPUs (AMD EPYC).", "r²SCAN single point (12 atoms, 384 k-points, spin-polarised): 40 s on 16 vCPUs (AMD EPYC).", "Together these used 29 vCPU-minutes."]}}